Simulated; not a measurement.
{"formula": "Tm", "space_group": "P6_3/mmc", "property": "the elastic constants, and the bulk, shear and Young's moduli", "method": {"name": "small strains, starting from the crystal as relaxed in vdW-DF2", "program": "VASP 6.6.1", "run_in": "vdW-DF2", "as_run": ["VASP strained the relaxed crystal, in vdW-DF2."], "in_general": "The cell is strained slightly along each independent direction, its atoms are relaxed, and the elastic constants are read from the stresses, in the ground state's own method and magnetic order. The moduli are Hill's means for a dense polycrystal at 0 K. They say how a perfect crystal gives at first, and nothing of when it yields or breaks. Our DFT code, VASP or ABINIT gives the forces and stresses, and our own scripts fit the constants to them. Outside our DFT code they also relax the atoms, and they correct VASP's stress for its cutoff.", "caveats": ["Our PAW files hold the 4f electrons of Tm in the core, as those of a trivalent ion, so its 4f moments and levels are left out unless a method treats that shell by name."]}, "notes": ["VASP strained the relaxed crystal, in vdW-DF2."], "values": {"bulk_modulus_in_GPa": 46, "shear_modulus_in_GPa": 28, "Young's_modulus_in_GPa": 70}, "structure": {"cell": {"a": 3.603, "c": 5.604}, "sites": [["Tm", "2c", "1/3", "2/3", 0.25]], "relaxed_in": "vdW-DF2", "starting_structure": "a measured one from the Crystallography Open Database"}, "notes_on_the_results": {"notes": ["Elastic constants in GPa (atoms relaxed under strains of about 2%, x along a and y in the plane of a and b): C₁₁ = 83.4, C₁₂ = 28.2, C₁₃ = 24.8, C₃₃ = 88.2, C₄₄ = 27.4.", "A polycrystal, by Hill's mean: bulk modulus 45.6 GPa, shear modulus 28.3 GPa, Young's modulus 70.3 GPa, Poisson's ratio 0.24."]}, "run_times": {"this_calculation": ["The learned potential PET-OMat, finite-difference Hessian to precondition DFT's relaxation, 4 runs (2 atoms): 1 to 12 s each on 4 vCPUs (AMD EPYC), summing to 27 s.", "VASP, vdW-DF2 relaxation in a fixed cell for the elastic constants, 4 runs (2 atoms, 7,935 k-points): from 34 s (1 step) to 5.2 min (2 steps) on 16 vCPUs, summing to 11 min.", "Together these used 3.0 vCPU-hours."]}}